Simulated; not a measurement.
{"formula": "Si", "space_group": "Fd-3m", "property": "the electronic and static permittivities, Born charges and optical vibrations at Γ", "method": {"name": "the dielectric response, starting from the crystal as relaxed in revPBE+D3", "program": "our DFT code", "run_in": "revPBE+D3", "as_run": ["Our DFT code calculated the response to a field and the vibrations at Γ by perturbation theory in revPBE+D3, for the relaxed crystal. The k-mesh may be coarse for the vibrations. It wasn't refined further, since a small error in their forces would change the static permittivity by under 4%."], "by_quantity": ["birefringence: revPBE+D3, of the electrons alone, at long wavelengths; in size", "refractive index: revPBE+D3, of the electrons alone, at long wavelengths"], "in_general": "Perturbation theory gives the electronic permittivity and, except in most magnets, the Born charges. Where it can't take the ground state's functional, another stands in. Harmonic vibrations give the ions' part. Against measurements, r²SCAN's electronic permittivity was typically 5% off (HSE06's 2%), at worst 31% high or 66% low, and the top frequency 3%. Across 120 crystals, r²SCAN's static permittivity was typically 4% off below 20, and 21% above. Our DFT code gives the electrons' response and force constants. A repeat uses VASP. Our own scripts take slopes where runs give only forces or Berry phases, impose symmetry and sum rules, find the modes, and apply Gonze and Lee's formulas."}, "notes": ["Our DFT code calculated the response to a field and the vibrations at Γ by perturbation theory in revPBE+D3, for the relaxed crystal. The k-mesh may be coarse for the vibrations. It wasn't refined further, since a small error in their forces would change the static permittivity by under 4%.", "The Born charges are zero by symmetry."], "caution": "Some of these results are doubtful; see the notes after them.", "structure": {"origin_choice": 2, "cell": {"a": 5.394}, "sites": [["Si", "8a", 0.125, 0.125, 0.125]], "relaxed_in": "revPBE+D3", "starting_structure": "a measured one from the Crystallography Open Database"}, "values": {"electronic_permittivity": 12.66, "static_permittivity": 12.7, "refractive_index": 3.558, "birefringence": 0, "lowest_optical_vibration_at_Γ_in_cm⁻¹": 527, "highest_vibration_at_Γ_without_the_longitudinal_shift_in_cm⁻¹": 527, "highest_vibration_at_Γ_with_the_longitudinal_shift_in_cm⁻¹": 527}, "notes_on_the_results": {"notes": ["Electronic permittivity ε∞, with the ions held: 12.66. Well below the gap and above the vibrations, the mean gives a refractive index of 3.558.", "No vibration is polar, so the static permittivity is the same.", "Optical vibrations at Γ in cm⁻¹: 527 (×3)."], "on_the_method": {"caveats": ["D3's coefficients change steeply with this crystal's size, which may have given it a false cell, energy, modulus or magnetic order."]}}, "run_times": {"this_calculation": ["Our DFT code, revPBE+D3 DFPT Γ-point phonons, permittivity and Born charges with their ground state (2 atoms, 7×7×7 k-mesh, 8×8×8 k-mesh for the field's response in a reduced basis): 3 s on 4 vCPUs (Intel Xeon)."]}}